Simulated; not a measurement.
{"material": "amorphous Si₅₇Ca₄₃ oxynitride with 31% N", "nominal_atomic_percent": {"Ca": 18.23, "N": 17.86, "O": 39.75, "Si": 24.16}, "how_its_cells_were_made": "The learned potential PET-MAD-S 1.6 cooled 6 melts of about 101 atoms (starting temperature 3600 to 4200 K) at 78 to 92 K/ps, with its pressure corrected to DFT's, to 45% of their starting temperature, and then to 300 K in a few ps. VASP, in r²SCAN+rVV10 without spin, then relaxed each glass's atoms and volume at 0 K. Springs kept the hot anions from pairing. So fast a quench leaves more disorder than a real glass has, and the composition may really crystallise or unmix.", "cell": "Number 2 of 6. One cell's values scatter about the glass's.", "atoms_in_the_cell": {"Ca": 19, "N": 18, "O": 40, "Si": 24}, "structure": {"method": "A learned potential's quench, last relaxed in r²SCAN+rVV10 by our DFT code.", "cubic_cell_side_angstrom": 10.954, "positions_angstrom": {"Ca": [[9.67, 5.68, 9.91], [0.99, 0.25, 4.95], [1.29, 8.22, 9.0], [7.69, 3.87, 7.74], [3.0, 3.59, 4.5], [7.31, 0.39, 6.26], [10.49, 1.74, 8.04], [9.92, 0.57, 2.0], [3.58, 5.74, 7.33], [4.33, 0.46, 4.48], [6.07, 10.87, 0.28], [4.57, 2.8, 1.41], [3.81, 8.7, 1.42], [1.38, 3.49, 10.42], [10.82, 3.76, 2.48], [6.57, 4.23, 4.4], [7.11, 7.17, 1.46], [3.64, 0.21, 9.0], [6.76, 7.59, 5.67]], "N": [[3.48, 6.98, 3.5], [9.16, 10.74, 8.05], [1.28, 10.18, 1.54], [3.77, 2.04, 6.21], [10.55, 5.76, 6.63], [10.26, 0.05, 10.65], [1.58, 1.53, 0.69], [0.91, 7.33, 2.34], [1.65, 7.18, 5.15], [2.7, 2.37, 8.81], [3.68, 4.23, 10.65], [8.75, 9.5, 5.68], [1.86, 3.98, 6.63], [6.27, 8.05, 8.23], [9.81, 7.15, 4.76], [4.93, 6.42, 1.17], [7.57, 0.2, 2.25], [9.41, 4.32, 4.28]], "O": [[4.46, 7.91, 5.76], [4.53, 4.44, 3.01], [5.98, 9.07, 1.89], [9.17, 2.41, 6.34], [4.91, 1.8, 10.2], [2.38, 1.29, 3.41], [8.94, 8.05, 8.16], [7.94, 1.19, 10.19], [1.25, 1.24, 6.84], [3.93, 0.19, 1.63], [6.99, 2.63, 1.32], [2.37, 9.26, 3.56], [10.49, 1.81, 3.98], [0.07, 8.63, 6.88], [9.52, 2.6, 1.01], [1.8, 10.27, 9.78], [3.59, 8.6, 8.1], [4.35, 6.6, 9.48], [2.93, 9.66, 5.76], [2.46, 6.72, 0.23], [6.47, 2.55, 6.4], [10.83, 3.98, 8.65], [1.55, 6.06, 8.31], [5.55, 1.95, 3.33], [7.81, 9.57, 10.07], [10.95, 7.52, 10.66], [5.14, 10.49, 6.99], [7.85, 6.95, 10.29], [4.73, 9.24, 10.29], [10.65, 9.5, 3.62], [6.18, 10.02, 4.42], [1.57, 4.88, 3.36], [4.81, 4.52, 5.83], [7.93, 2.22, 4.0], [5.01, 3.7, 8.24], [8.15, 8.65, 3.17], [0.28, 5.15, 0.69], [8.14, 3.82, 9.99], [7.82, 5.56, 6.08], [6.21, 6.39, 3.56]], "Si": [[8.2, 2.62, 0.11], [9.32, 8.71, 4.32], [1.83, 6.42, 3.54], [2.39, 0.64, 1.89], [9.35, 2.7, 4.75], [4.88, 8.13, 9.14], [4.98, 3.1, 6.65], [7.03, 1.69, 2.74], [9.45, 9.31, 7.21], [4.1, 3.04, 9.49], [0.94, 0.04, 10.93], [8.9, 10.8, 9.74], [1.0, 8.99, 2.67], [3.91, 5.87, 10.91], [4.21, 9.26, 6.73], [3.03, 8.18, 4.75], [6.91, 9.79, 3.0], [0.14, 7.23, 5.94], [4.78, 6.04, 2.82], [0.74, 4.85, 7.53], [0.88, 6.66, 0.73], [2.37, 2.42, 7.14], [9.32, 5.57, 5.39], [7.65, 8.12, 9.2]]}}, "density": {"method": "The volume that VASP's r²SCAN+rVV10 gave after the learned potential's quench.", "known_error": "It was 4% from the measured density (root mean square) in 45 oxide glasses and dense films.", "g_per_cm3": 2.94}, "thermal_conductivity": {"method": "Calculated by the harmonic theory of Allen and Feldman, in r²SCAN+rVV10 without spin, by our plane-wave PAW DFT code. That relaxed the cell's atoms again at its volume, to 0.003 eV/Å, and found its force constants by perturbation theory, at 500 eV and Γ. They were interpolated to 4×4×4 wavevectors, with the long-ranged forces of the Born charges. A mode's diffusivity sums its couplings to the others by the heat flux, and we gave that sum's delta function a Gaussian's standard deviation of 1.3 meV, which is four spacings of the lower half of the modes. The modes have Bose–Einstein statistics, and the structure is frozen at every temperature. Anharmonicity, the long free paths of sound waves, any electrons' heat and a film's interfaces are left out.", "known_error": "It usually reads low, and it failed its check on films. For about 55 bulk oxide glasses at room temperature, it gave a median 0.8 of the measured value, and 0.65 to 1.1 for eight in ten. About a quarter of those were measured as diffusivities, which we multiplied by our own heat capacities. For 19 oxide and nitride films the median was 0.8 too, but that range was 0.5 to 1.6, and it predicted the changes between one laboratory's films no better than assuming none. In–Zn and In–Ga–Zn oxides read 0.45 to 0.75, and no oxide of Hf or Zr could be checked. Other temperatures are nearly unchecked, and the cold values can be much lower still, as Si₃N₄'s was at 100 K.", "at_300_k_w_per_m_k": 0.901, "along_x_y_and_z_at_300_k_w_per_m_k": [0.877, 0.857, 0.97], "by_temperature_w_per_m_k": {"100 K": 0.471, "150 K": 0.649, "200 K": 0.765, "250 K": 0.844, "300 K": 0.901, "400 K": 0.976, "500 K": 1.02, "600 K": 1.05}}, "dielectric_response": {"method": "Perturbation theory in r²SCAN+rVV10 by our DFT code, on a shifted 2×2×2 mesh, with the ions' part from the harmonic modes at Γ. One soft mode can dominate that part in a cell.", "known_error": "These weren't themselves checked against measurements. In 356 oxide cells both constants were a median 2% above those of a method in VASP, whose static constant erred by about 25% against measured oxides. That one was 1.6 to 1.8 times too high for five of nine films with much La or Zr, and only 0.4 to 0.6 of the four highest measured constants, those of Nb₂O₅, SrTa₂O₆, LaLuO₃ and a bismuth borate.", "electronic_dielectric_constant": 3.14, "static_dielectric_constant": 9.95, "mean_born_charges_e": {"Ca": 2.4, "N": -2.25, "O": -1.94, "Si": 3.02}}, "run_times": ["r²SCAN+rVV10 relaxation, perturbation theory with a field and Allen–Feldman sums in our DFT code (101 atoms): 801 s on 16 vCPUs (AMD EPYC)."]}